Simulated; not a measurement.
{"formula": "MgCd3O4", "space_group": "P-43m", "property": "point defect", "of": {"defect": "Tm on Cd's site"}, "method": {"name": "HSE06 supercell at one k-point, with the atoms held where r²SCAN left them after a search in PBEsol, and corrected for its size, with the 4f electrons of Tm held in the core, as many as Tm³⁺ has", "program": "VASP 6.6.1, with our DFT code for the band gap and the permittivities, and pydefect 0.10.1 for the correction", "known_error": "This sort of defect wasn't checked systematically, but donors' levels deeper than 0.1 eV were 0.3 eV from measured ones on average, and anion vacancies' 0.5 eV; any level at which the 4f shell of Tm gains or loses an electron is missing, and so is any charge that needs one."}, "notes": ["Charges from +1 to −1 were calculated, in a supercell of 64 atoms whose images lie 9.9 Å apart. There, at one mean-value k-point, away from Γ, VASP relaxed ten defect structures with PBEsol, and then, with r²SCAN, the best at each charge that the defect held. A relaxation stops, often at its first step in the second functional, once it is predicted to gain under 4 meV more in the first or 8 meV in the second, and that gain is counted. One that runs out of steps may have up to 50 meV left. The size correction (after Kumagai and Oba) uses a static permittivity of 9.4.", "Only the nearest neighbours are listed, so longer bonds may be left out.", "A shallow level's depth isn't the hybrid's own, since the model takes its mass and permittivity from the study in r²SCAN.", "The remaining notes are on the crystal's structure and ground state.", "The gap of an oxide of Zn, Cd, In or tetravalent Sn in r²SCAN is often half the real one."], "caution": "Some of these results are doubtful; see the notes after them.", "values": {"host_band_gap_eV": 1.83, "stable_charges": [1, 0], "transition_levels": [{"charges": "+1/0", "above_valence_band_eV": 1.8, "below_conduction_band_eV": 0.03, "kind": "shallow donor"}]}, "structure": {"cell": {"a": 4.938}, "sites": [["Mg", "1a", 0, 0, 0], ["Cd", "3c", 0, 0.5, 0.5], ["O", "4e", 0.2315, 0.2315, 0.2315]], "relaxed_in": "r²SCAN", "starting_structure": "a calculated one from the Alexandria database"}, "ground_state": {"method": "r²SCAN", "program": "our DFT code", "energy_above_hull_meV_per_atom": 110, "magnetic_order": "none"}, "notes_on_the_results": {"notes": ["VASP then ran HSE06 on two of the defect's structures and on the perfect cell, with the atoms held. Those are the states that were stable in r²SCAN or might become so, and the hybrid hasn't tested any other charge. The valence-band top is the perfect cell's highest level, moved by r²SCAN's step from its k-point to the true top, and the gap of 1.8 eV is HSE06's by our DFT code.", "As the Fermi level rises through the gap, the defect's charge goes from +1 to 0. (+1/0) is shallow: no deeper state of its electron was found, and a hydrogen-like model with a calculated band mass of 0.19 free-electron masses binds it by roughly 0.029 eV. No negative state was found to be stable in the gap.", "Counting from the valence-band top, the study from r²SCAN's energies, in the same gap, has (+1/0) shallow, about 0.029 eV from the conduction-band bottom by a hydrogen-like model.", "At a charge of +1, it has 4 O at 2.11 Å, where Cd had 4 O at 2.20 Å.", "In HSE06 some of the charge is in a band at a charge of 0, so that state is left out.", "The 4f electrons of Tm are held in the core, so any band edge, level or trapping that they would bring is left out. At a charge of −1 the extra electrons spread widely from each of the search's usual starting structures that settled in PBEsol, whose conduction band lies too low. So four distorted starting structures were relaxed again at a k-point where that band lies 1.30 eV higher. None gave a settled structure with those electrons localised in the gap. A DX centre isn't ruled out.", "These further numbers aren't settled. A state at a charge of 0 isn't counted, since some of the charge is in a band. If it is counted, then by HSE06's own states, at +1 and 0, (+1/0) lies 0.51 eV inside the conduction band. The energy of so spread an electron depends on the cell. At its one k-point, the perfect crystal's lowest empty level lies 0.82 eV above the conduction-band bottom, and the electron gains up to 0.14 eV by exchange with itself.", "The remaining notes are on the crystal's structure and ground state.", "Another structure of this formula, one built by analogy with a form of CaCd₃O₄, in space group Cmmm, lies 49 meV per atom below the crystal."]}, "run_times": {"this_property": ["Our DFT code, r²SCAN single point (8 atoms, 5×5×5 k-mesh): 4 s on 4 vCPUs (AMD EPYC 9R45).", "Our DFT code, HSE06 single point (8 atoms, 128 k-points): 15 s on 16 vCPUs (AMD EPYC).", "Our DFT code, HSE06 single point with band energies (8 atoms, 128 k-points, bands at 1 k-point): 24 s on 16 vCPUs (AMD EPYC).", "Our DFT code, r²SCAN single point with band energies (8 atoms, 256 k-points, bands at 4 k-points): 8 s on 4 vCPUs (AMD EPYC).", "Our DFT code, r²SCAN DFPT Γ-point phonons, permittivity and Born charges with their ground state (8 atoms, 256 k-points, further k-points of its own for the field's response): 47 s on 16 vCPUs (AMD EPYC).", "pydefect, finite-size charge corrections, 10 runs: 2 to 3 s each on 4 vCPUs, summing to 22 s.", "Its runs, timed or not, include those on the perfect crystal, and the semilocal search for the defect's structures."]}}